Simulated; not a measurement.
{"formula": "RbCuUS3", "space_group": "Cmcm", "property": "electric field gradients and quadrupole couplings", "method": {"name": "r²SCAN", "program": "dft", "known_error": "In our tests on 74 crystals, none a known magnet or with a U, 83 quadrupole couplings lay typically 10% from the measured ones, but small ones can be far off, and in four salts with nearly degenerate d orbitals Fe's Mössbauer splittings were mostly 1.6 to 3 times too large."}, "notes": ["The gradients are for atoms at rest. Vzz is the tensor's principal value of largest size. A coupling is the size of eQVzz/h, for the isotope's tabulated quadrupole moment Q (Stone, IAEA, INDC(NDS)-0833, 2021). A site's number counts its element's sites in the structure's order.", "Spin–orbit coupling is left out, which can move the gradients at and beside U. In our tests it moved some heavy elements' by next to nothing, and Bi's in Bi₂Se₃ by over half.", "The gradients are those of the magnetic state, whose order, uneven filling of the orbitals or slight distortion can give a site a gradient or an asymmetry that the structure's symmetry forbids. Where it makes a site's atoms differ, the largest is given. An NQR line leaves out the hyperfine field of that order, which would split it.", "The remaining notes are on the crystal's structure and ground state.", "A partly filled 5f shell has several states in r²SCAN, and a calculation can end in one that is up to 0.1 eV per atom above the lowest, with another gap and another ranking of the magnetic orders.", "The ground state's moments on uranium are the spins alone, without the orbital moments that spin–orbit coupling brings. The real moments on uranium, and their order, may be quite different, or they may vanish.", "r²SCAN puts the filled 5f levels of uranium too high and the empty ones too low, which can close a gap, and then makes its magnetic order unreliable.", "r²SCAN can give a metal moments that are too large, or that the real one lacks, and can choose the wrong order."], "caution": "Some of these results are doubtful; see the notes after them.", "values": {"sites": {"Rb": {"Vzz_1e21_V_per_m2": 2.33, "asymmetry": 0.98, "isotope": "87Rb", "quadrupole_coupling_size_MHz": 7.51, "highest_NQR_line_MHz": 4.31}, "Cu": {"Vzz_1e21_V_per_m2": -0.67, "asymmetry": 0.51, "Vzz_axis": "along c", "isotope": "63Cu", "quadrupole_coupling_size_MHz": 3.54, "highest_NQR_line_MHz": 1.84}, "U": {"Vzz_1e21_V_per_m2": null}, "S1": {"Vzz_1e21_V_per_m2": 4.44, "asymmetry": 0.41, "isotope": "33S", "quadrupole_coupling_size_MHz": 7.45, "highest_NQR_line_MHz": 3.83}, "S2": {"Vzz_1e21_V_per_m2": 4.92, "asymmetry": 0.1, "isotope": "33S", "quadrupole_coupling_size_MHz": 8.26, "highest_NQR_line_MHz": 4.14}}}, "structure": {"cell": {"a": 4.007, "b": 14.546, "c": 10.361}, "sites": [["Rb", "4c", 0, 0.2584, 0.25], ["Cu", "4c", 0, 0.5347, 0.25], ["U", "4a", 0, 0, 0], ["S", "4c", 0, 0.9442, 0.25], ["S", "8f", 0, 0.3817, 0.5623]], "relaxed_in": "r²SCAN", "starting_structure": "a measured one from the Crystallography Open Database"}, "ground_state": {"method": "r²SCAN", "program": "dft", "energy_above_hull_meV_per_atom": null, "magnetic_order": "ferromagnetic", "kind_of_order_is_decided_in_this_method": false}, "notes_on_the_results": {"notes": ["In 10²¹ V/m², Vzz comes out as +14.3 (asymmetry 0.94) at U. That isn't given as a value, since the f shell may be partly filled, and this calculation can't be relied on for which of its orbitals are filled.", "By Löwdin's projections, Cu's d orbitals hold 9.74 electrons, and dxy + dx²−y² − (dxz + dyz)/2 − dz² is +0.06, with z along the axis of Vzz. These counts move charge from anions to cations, so they compare only between sites with like neighbours, and to about 0.03 electron. A positive imbalance makes Vzz more positive, but uneven p orbitals, which aren't counted, often outweigh it.", "At Rb, S1 and S2, a coarser mesh of k-points may change the gradient by up to a quarter, or by 0.04 × 10²¹ V/m² where it is small.", "Where the asymmetry is near 1, Vzz's sign and axis say little.", "The remaining notes are on the crystal's structure and ground state.", "The magnetic order is undecided, since the lowest states are too close to rank with confidence.", "The f electrons can settle in several states here, and a plain start needn't reach the lowest. So after a first relaxation and search of the magnetic orders, the DFT code searched for it, on coarse settings and with no symmetry imposed. The r²SCAN structure and order were then found again, starting from that search's orbitals. A lower state may still exist, as in a larger cell. The crystal isn't compared with competing phases, since their orbitals weren't searched in that way. The ground state wasn't run with spin–orbit coupling."]}, "run_times": {"this_property": ["r²SCAN single point with electric field gradients, 2 runs (12 atoms, spin-polarised): 3.5 min (288 k-points) and 9.0 min (648 k-points) on 4 vCPUs (Intel Xeon).", "r²SCAN single point (12 atoms, 288 k-points, spin-polarised): 5.0 min on 4 vCPUs (Intel Xeon).", "Together these used 70 vCPU-minutes."]}}